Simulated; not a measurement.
{"material": "amorphous Al₀.₇Ga₀.₃O₁.₂₉N₀.₁₄ on 4H-SiC", "family": "amorphous insulators on GaN and silicon carbide", "design": {"channel": "4H-SiC", "host": "Al", "guest": "Ga", "share": 0.3, "nitrogen": 0.1}, "what": "one cell of amorphous Al₀.₇Ga₀.₃O₁.₂₉N₀.₁₄", "formula": "Al36Ga15N7O66", "method": "Quenched from the melt with the learned potential PET-MAD, which also gave the vibrations, and relaxed with its cell in r²SCAN (our DFT code). The gap with vibrations is from one snapshot, so its difference from the gap at rest is noisy. A gap is at Γ. It passes over one filled level for every 20 anions, and up to as many empty ones that are spread over fewer than ten atoms. The optical permittivity is from r²SCAN in VASP.", "check_against_measurements": {"summary": "Barriers for holes were compared with 18 photoemission values from three groups, mostly of simple oxides on GaN. A change of insulator within one group's values was 0.63 eV off, against 1.03 eV for predicting no change, but among the metal oxides alone it was hardly better than predicting no change. Barriers for electrons failed the same check (1.6 eV off, no better than no change), and oxynitrides, the interface's own dipole and the other properties are unchecked.", "properties": {"barrier for holes": {"bar": "missed, with an error in a change of 0.63 eV, where 0.5 was allowed and predicting no change gives 1.03", "least_change_taken_as_resolved": "0.65 eV"}}, "failed": {"barrier for electrons": "an error in a change of 1.63 eV, against a bar of 0.50 and 1.60 for predicting no change"}}, "known_limit": "Against 12 measured cases on GaN and SiC, ten of this method's conduction edges were within about 0.8 eV, as often high as low. MgO's was about 3 eV too low, and that of an oxide of Al and Ti 1.5 eV too high. So a change in the barrier for electrons between insulators was no better than predicting none.", "caveats": ["By our own rule, a cell is partly crystallised if its cations' strongest Bragg peak is over half a perfect crystal's. Glassy ones have 0.15 to 0.4 of it, and some lie between.", "The hybrid's gaps of these glasses can miss those of real films by about 2 eV either way. Silica's is 9.9 eV against a measured 8.9 (Afanas'ev and Stesmans, 2000), and MgO's barriers on GaN are 2.3 eV for holes and 0.1 for electrons, against a measured 1.2 and 2.8 (Supardan and colleagues, 2019)."], "quench_ps": 14.1, "partly_crystallised": false, "gap_ev": {"r2scan": 3.224, "hse06": 4.146, "dielectric_dependent_pbe0": 5.609, "dielectric_dependent_pbe0_with_vibrations": 5.366}, "cations": {"Al": {"anions_around": 4.306, "median_bond_angstrom": 1.805}, "Ga": {"anions_around": 4.067, "median_bond_angstrom": 1.884}}, "largest_force_left_ev_angstrom": 0.052, "structure_from_learned_potential": {"lattice_angstrom": [[11.396, 0.0, 0.0], [0.0, 11.396, 0.0], [0.0, 0.0, 11.396]], "sites_fractional": [["Ga", 0.9418, 0.1365, 0.7895], ["O", 0.3923, 0.8837, 0.6524], ["N", 0.5736, 0.7761, 0.0686], ["O", 0.3148, 0.5935, 0.1727], ["O", 0.9038, 0.2887, 0.7445], ["O", 0.5537, 0.141, 0.7412], ["O", 0.6733, 0.7593, 0.77], ["Al", 0.9658, 0.7705, 0.9956], ["O", 0.664, 0.5672, 0.922], ["Ga", 0.5468, 0.5019, 0.3406], ["O", 0.2923, 0.1313, 0.6733], ["N", 0.4845, 0.9255, 0.2933], ["O", 0.2383, 0.5173, 0.8739], ["O", 0.2237, 0.4359, 0.3178], ["Al", 0.9954, 0.3557, 0.6389], ["O", 0.4762, 0.0568, 0.5073], ["Al", 0.8947, 0.5523, 0.6399], ["Al", 0.7507, 0.8956, 0.7461], ["Ga", 0.113, 0.7804, 0.1849], ["Ga", 0.962, 0.3195, 0.0274], ["O", 0.9576, 0.8166, 0.1504], ["Al", 0.5761, 0.23, 0.8679], ["Ga", 0.5879, 0.2103, 0.147], ["Al", 0.6378, 0.903, 0.3604], ["Al", 0.6894, 0.1632, 0.3955], ["Ga", 0.6475, 0.4711, 0.0538], ["Al", 0.2399, 0.9976, 0.1526], ["O", 0.1399, 0.5962, 0.47], ["O", 0.6837, 0.4256, 0.3808], ["Al", 0.075, 0.95, 0.3718], ["Al", 0.2165, 0.3765, 0.9321], ["Al", 0.3671, 0.4508, 0.1401], ["O", 0.8439, 0.0156, 0.0978], ["O", 0.4267, 0.2972, 0.6356], ["Ga", 0.179, 0.5644, 0.6182], ["Ga", 0.5015, 0.918, 0.1285], ["Al", 0.2381, 0.6022, 0.3318], ["O", 0.3271, 0.7074, 0.3951], ["O", 0.8426, 0.4232, 0.9562], ["O", 0.7158, 0.9347, 0.897], ["Al", 0.4569, 0.4499, 0.6162], ["O", 0.2135, 0.8799, 0.83], ["Al", 0.6388, 0.5131, 0.7691], ["N", 0.043, 0.5034, 0.6982], ["Ga", 0.057, 0.3973, 0.2963], ["O", 0.6017, 0.0502, 0.0937], ["Al", 0.5169, 0.9106, 0.5772], ["N", 0.9413, 0.177, 0.9467], ["O", 0.8128, 0.7225, 0.9892], ["O", 0.4459, 0.381, 0.252], ["Al", 0.0784, 0.5312, 0.8542], ["Al", 0.4315, 0.0851, 0.3469], ["O", 0.2908, 0.4513, 0.6342], ["Al", 0.0029, 0.6349, 0.3984], ["Al", 0.7274, 0.045, 0.9987], ["O", 0.3381, 0.8999, 0.0748], ["O", 0.081, 0.0597, 0.7642], ["O", 0.6847, 0.3352, 0.1363], ["O", 0.3449, 0.1085, 0.1957], ["Al", 0.1647, 0.1813, 0.4684], ["O", 0.1122, 0.0506, 0.0945], ["O", 0.7428, 0.5512, 0.1628], ["Al", 0.8272, 0.5822, 0.9106], ["Al", 0.8661, 0.9205, 0.2204], ["O", 0.4842, 0.5021, 0.0504], ["O", 0.6498, 0.9573, 0.6385], ["O", 0.9841, 0.9105, 0.9218], ["O", 0.2721, 0.6716, 0.7053], ["Al", 0.2668, 0.8176, 0.9616], ["Al", 0.9833, 0.0399, 0.019], ["O", 0.4954, 0.2396, 0.0034], ["O", 0.072, 0.413, 0.9558], ["O", 0.1037, 0.6521, 0.2702], ["O", 0.9132, 0.6616, 0.5362], ["O", 0.5642, 0.8123, 0.4682], ["Ga", 0.6777, 0.699, 0.1893], ["O", 0.6198, 0.4635, 0.6139], ["O", 0.9994, 0.819, 0.4113], ["Al", 0.7982, 0.3037, 0.8666], ["O", 0.286, 0.3407, 0.0628], ["Al", 0.2615, 0.8246, 0.6882], ["O", 0.9555, 0.0257, 0.2987], ["O", 0.8077, 0.2357, 0.3364], ["Ga", 0.6648, 0.7725, 0.9281], ["O", 0.1372, 0.7642, 0.0279], ["O", 0.9832, 0.637, 0.9052], ["O", 0.2209, 0.2781, 0.8171], ["Ga", 0.9703, 0.8087, 0.5703], ["O", 0.9046, 0.8636, 0.7063], ["Al", 0.6843, 0.108, 0.6523], ["O", 0.1255, 0.2782, 0.5912], ["O", 0.4771, 0.5327, 0.7569], ["Al", 0.2672, 0.3006, 0.6687], ["N", 0.5399, 0.6514, 0.2728], ["O", 0.5574, 0.1756, 0.307], ["Al", 0.4385, 0.1451, 0.6311], ["O", 0.1122, 0.835, 0.6453], ["O", 0.2952, 0.0928, 0.9389], ["N", 0.957, 0.3143, 0.1848], ["O", 0.1807, 0.9053, 0.2645], ["O", 0.7427, 0.8337, 0.2644], ["O", 0.6843, 0.2233, 0.5434], ["O", 0.8125, 0.0695, 0.7237], ["O", 0.711, 0.1815, 0.9266], ["Al", 0.3557, 0.6041, 0.8192], ["Al", 0.4576, 0.7659, 0.358], ["O", 0.1405, 0.0346, 0.4745], ["Al", 0.2209, 0.1156, 0.8098], ["Al", 0.9442, 0.1853, 0.2865], ["O", 0.3714, 0.7049, 0.9366], ["Al", 0.718, 0.3813, 0.5274], ["O", 0.8658, 0.415, 0.5661], ["N", 0.9385, 0.4995, 0.3413], ["Ga", 0.3485, 0.1882, 0.0497], ["O", 0.7202, 0.0174, 0.4074], ["O", 0.4375, 0.4575, 0.4582], ["Ga", 0.4492, 0.6608, 0.0918], ["Ga", 0.8153, 0.4163, 0.2626], ["Al", 0.0533, 0.9043, 0.7789], ["O", 0.0645, 0.2419, 0.3694], ["O", 0.653, 0.357, 0.8199], ["Al", 0.3492, 0.3584, 0.3733], ["O", 0.7972, 0.553, 0.7558], ["O", 0.3157, 0.2119, 0.4155]]}, "structure_after_r2scan": {"lattice_angstrom": [[11.351, -0.366, -0.041], [-0.366, 11.465, -0.077], [-0.041, -0.077, 11.445]], "sites_fractional": [["Ga", 0.939, 0.1367, 0.7896], ["O", 0.3855, 0.8889, 0.6464], ["N", 0.5825, 0.7734, 0.065], ["O", 0.3108, 0.5971, 0.171], ["O", 0.8944, 0.2889, 0.7562], ["O", 0.5533, 0.141, 0.7269], ["O", 0.6749, 0.7571, 0.7705], ["Al", 0.9769, 0.7622, 0.9985], ["O", 0.6653, 0.5585, 0.9289], ["Ga", 0.5397, 0.5076, 0.3467], ["O", 0.292, 0.129, 0.6675], ["N", 0.5027, 0.9192, 0.2809], ["O", 0.2374, 0.517, 0.8801], ["O", 0.2177, 0.4428, 0.3078], ["Al", 0.9831, 0.3577, 0.649], ["O", 0.468, 0.0606, 0.4923], ["Al", 0.8948, 0.5544, 0.6468], ["Al", 0.75, 0.8987, 0.7383], ["Ga", 0.117, 0.7793, 0.1921], ["Ga", 0.9606, 0.299, 0.023], ["O", 0.9637, 0.8089, 0.1524], ["Al", 0.5688, 0.2248, 0.861], ["Ga", 0.6054, 0.2033, 0.1376], ["Al", 0.648, 0.9043, 0.364], ["Al", 0.6948, 0.1697, 0.3893], ["Ga", 0.6346, 0.474, 0.0613], ["Al", 0.2504, 0.9924, 0.1528], ["O", 0.1368, 0.5869, 0.4688], ["O", 0.6719, 0.4267, 0.3873], ["Al", 0.0757, 0.9532, 0.373], ["Al", 0.2213, 0.3712, 0.9274], ["Al", 0.3532, 0.4506, 0.1546], ["O", 0.8544, 0.9972, 0.0954], ["O", 0.4327, 0.304, 0.6363], ["Ga", 0.1774, 0.559, 0.6181], ["Ga", 0.522, 0.9179, 0.1168], ["Al", 0.2327, 0.6058, 0.3284], ["O", 0.321, 0.7195, 0.3864], ["O", 0.8449, 0.4171, 0.9631], ["O", 0.7307, 0.941, 0.8902], ["Al", 0.4538, 0.4578, 0.6213], ["O", 0.2157, 0.877, 0.8317], ["Al", 0.6359, 0.52, 0.7738], ["N", 0.0398, 0.5068, 0.7026], ["Ga", 0.0487, 0.3899, 0.2879], ["O", 0.6274, 0.0519, 0.0836], ["Al", 0.5085, 0.9153, 0.5702], ["N", 0.9235, 0.1471, 0.9508], ["O", 0.8206, 0.72, 0.9856], ["O", 0.4314, 0.3865, 0.2689], ["Al", 0.0775, 0.5203, 0.8602], ["Al", 0.455, 0.0649, 0.3282], ["O", 0.2868, 0.4505, 0.6369], ["Al", 0.9993, 0.6219, 0.3975], ["Al", 0.7627, 0.0611, 0.9847], ["O", 0.3516, 0.9043, 0.074], ["O", 0.0819, 0.0626, 0.7765], ["O", 0.6857, 0.3457, 0.141], ["O", 0.3534, 0.1075, 0.2036], ["Al", 0.1313, 0.1918, 0.4856], ["O", 0.1299, 0.0399, 0.0835], ["O", 0.7353, 0.5595, 0.1677], ["Al", 0.8296, 0.5746, 0.9218], ["Al", 0.8754, 0.9116, 0.2163], ["O", 0.475, 0.5007, 0.0612], ["O", 0.6415, 0.9559, 0.6393], ["O", 0.9922, 0.8963, 0.9206], ["O", 0.2713, 0.6718, 0.7059], ["Al", 0.2724, 0.8207, 0.9618], ["Al", 0.9949, 0.024, 0.0173], ["O", 0.5037, 0.2373, 0.0069], ["O", 0.0706, 0.3857, 0.9355], ["O", 0.0983, 0.6501, 0.2721], ["O", 0.9144, 0.6545, 0.5347], ["O", 0.5601, 0.8183, 0.4657], ["Ga", 0.6741, 0.7028, 0.1917], ["O", 0.6186, 0.4744, 0.6174], ["O", 0.9998, 0.8188, 0.4098], ["Al", 0.7822, 0.3201, 0.8579], ["O", 0.2854, 0.3365, 0.0621], ["Al", 0.2582, 0.8229, 0.6911], ["O", 0.9588, 0.023, 0.2979], ["O", 0.8041, 0.2346, 0.3049], ["Ga", 0.681, 0.7798, 0.9278], ["O", 0.1453, 0.7667, 0.0358], ["O", 0.99, 0.6214, 0.9235], ["O", 0.243, 0.2784, 0.8122], ["Ga", 0.9694, 0.808, 0.5663], ["O", 0.903, 0.866, 0.6992], ["Al", 0.6856, 0.1072, 0.6409], ["O", 0.1007, 0.2704, 0.6181], ["O", 0.4758, 0.5409, 0.7607], ["Al", 0.2669, 0.2953, 0.6523], ["N", 0.5383, 0.6523, 0.2751], ["O", 0.5669, 0.174, 0.2963], ["Al", 0.4362, 0.1522, 0.619], ["O", 0.1103, 0.8333, 0.6475], ["O", 0.3117, 0.0958, 0.9322], ["N", 0.0074, 0.2789, 0.1705], ["O", 0.185, 0.911, 0.2693], ["O", 0.7495, 0.8339, 0.2734], ["O", 0.6858, 0.2285, 0.5367], ["O", 0.8165, 0.0695, 0.7048], ["O", 0.7081, 0.1888, 0.914], ["Al", 0.3531, 0.6068, 0.8183], ["Al", 0.4591, 0.7661, 0.3508], ["O", 0.1274, 0.0441, 0.4799], ["Al", 0.2309, 0.1197, 0.8075], ["Al", 0.9448, 0.1797, 0.2803], ["O", 0.3726, 0.7095, 0.9355], ["Al", 0.7083, 0.3875, 0.5336], ["O", 0.8585, 0.4163, 0.5735], ["N", 0.931, 0.4885, 0.3279], ["Ga", 0.3512, 0.1906, 0.0527], ["O", 0.7177, 0.0276, 0.421], ["O", 0.43, 0.4817, 0.4674], ["Ga", 0.4456, 0.6606, 0.0847], ["Ga", 0.7906, 0.4235, 0.2665], ["Al", 0.0544, 0.9055, 0.7782], ["O", 0.0336, 0.2516, 0.3914], ["O", 0.6393, 0.3609, 0.8155], ["Al", 0.3308, 0.3783, 0.3909], ["O", 0.8001, 0.5518, 0.7652], ["O", 0.2745, 0.2618, 0.4715]]}, "run_times": ["r²SCAN and HSE06 on the channel's crystal in our DFT code (8 atoms): 8 s on 16 vCPUs (Intel Xeon).", "melt, quench and vibrations of the glass with PET-MAD, 6 runs (124 atoms): 2,344 to 2,467 s each on 4 vCPUs (AMD EPYC).", "r²SCAN relaxation of the glass in our DFT code, 6 runs (124 atoms): 138 to 359 s each on 16 vCPUs (AMD EPYC).", "levels of the glass in our DFT code, once with HSE06 and twice with dielectric-dependent PBE0, 6 runs (124 atoms): 211 to 644 s each on 16 vCPUs (AMD EPYC, Intel Xeon).", "melt and quench of the insulator on the channel with PET-MAD, 10 runs (301 atoms): 764 to 3,378 s each on 16 vCPUs (AMD EPYC, Intel Xeon).", "r²SCAN relaxation of the stack in our DFT code, 10 runs (397 atoms): 157 to 573 s each on 16 vCPUs (AMD EPYC, Intel Xeon)."]}